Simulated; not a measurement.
{"material": "amorphous SiO₂/largely crystalline HfO₂ with an oxide layer of 75% Mo and 25% Pa", "family": "dipole layers between amorphous silica and largely crystalline hafnia", "design": {"dopant": "Pa", "codopant": "Mo", "share": 75}, "added_cations_1e14_per_cm2": {"Mo": 5.44, "Pa": 1.81}, "method": "Learned potentials made this structure. NEP89 quenched the two films, and PET-MAD relaxed them, and then, with every mass set to 25 u, melted the middle of the stack at 5000 K, held it at 3200 K for 4.5 ps, cooled it to 1400 K in 9 ps and then to 100 K, and relaxed it. r²SCAN at 500 eV (PAW, Γ point, dipole correction) then relaxed it for up to 12 steps, towards 0.12 eV/Å. Atoms tagged 0 stayed where the potentials put them, and those tagged 2 moved as one body. The undoped stacks' and crystalline oxides' values were calculated beforehand in the DFT code, with the same PAW files. A threshold shift is the vacuum step of a blank, which is the same stack with a layer of HfO₂, less this stack's.", "check_against_measurements": "This method missed its check: for six elements, differences between mean shifts were 0.32 V off, where 0.25 was allowed and predicting no change gives 0.44. That supports a large change's direction, and not its size. The other quantities are unchecked. No measured shift was compared for Mo. No measured shift was compared for Pa.", "limits": "There is no silicon channel, gate metal or fixed charge, and the layer was put at the interface by hand. The potentials have no explicit long-range electrostatics. PET-MAD's energies favour large dipoles more than r²SCAN's do, so it probably exaggerates differences between layers. The slab's free faces can set its gap. The melt's height is fixed by an assumed volume for each oxide, which the added thickness mostly repeats.", "note": "This is one small glass. Its step scatters from glass to glass by 0.6 to 1.2 V, depending on the layer, so only the mean of many is a prediction. A state's shares are as the DFT code divides it among the atoms, and another division would give other shares.", "zero_of_the_shifts": "The blank only adds HfO₂ to HfO₂, which should shift nothing, yet its vacuum step lies 0.26 ± 0.05 V from that of the stack with no layer, for an unknown cause. So the zero of these shifts is unsure by about that much, and those from the blank were mostly more negative than the measured ones. This layer's mean shift is negative from the blank and positive from the stack with no layer, so the calculation doesn't show which way it moves a threshold.", "threshold_shift_of_all_cells_V": {"mean": -0.238, "standard_error": 0.08, "cells": 124, "mean_from_the_stack_with_no_layer": 0.026}, "r2SCAN": {"vacuum_step_hafnia_less_silica_eV": -0.946, "slab_gap_eV": 2.837, "highest_filled_state_shares": {"O": 0.73, "Si": 0.0, "Hf": 0.01, "Mo": 0.01, "Pa": 0.25}, "lowest_empty_state_shares": {"O": 0.29, "Si": 0.0, "Hf": 0.01, "Mo": 0.4, "Pa": 0.3}, "threshold_shift_V": -0.982, "largest_force_left_eV_per_angstrom": 0.114, "dopants": {"Mo": {"effective_coordination_number": 4.06, "oxygen_bond_angstrom": 1.792, "share_of_its_oxygens_on_Si": 0.12, "share_of_its_oxygens_on_Hf": 0.32}, "Pa": {"effective_coordination_number": 4.92, "oxygen_bond_angstrom": 2.146, "share_of_its_oxygens_on_Si": 0.08, "share_of_its_oxygens_on_Hf": 0.38}}, "Si_O_Si_bridges": 46, "oxygens_on_one_Si": 4, "O_O_bonds": 0}, "structure_from_the_learned_potentials": {"cell_angstrom": [10.5, 10.5, 31.0], "elements": "O O O O Si O O Si Si Si O O Si O O O O Si Si O O O O O Si Si O Si O O O O O Si Si Si O Si Si Si Si O O O O O O Si O O O O O O O O O O Si Si Si O O Si O O Si O O O Si O O O O O Hf O O Hf O O O O Hf O O O O O O O Hf O Hf O Hf O O Hf O O Hf Hf Hf Hf O Hf Hf O O Hf O O Hf O O O O O O Hf Hf O Hf O O O O O Hf Hf Hf O O Hf O Hf O O Hf O O O O Mo Mo O O O O O O O O O O O Pa O O Mo O O O O O Mo O Pa Mo Mo O O O", "tags": "1011010000011000100100010110010101111111100011011001010111101110100100012111122221221221111122111222111211122112121221212111211212122222122112221111111111111111111111111111111", "positions_angstrom": [[1.519, 6.496, 11.018], [8.428, 9.501, 7.639], [1.116, 2.874, 9.882], [2.557, 3.677, 17.316], [6.46, 1.243, 6.162], [8.756, 8.361, 12.32], [7.334, 5.438, 5.879], [0.918, 10.482, 6.676], [5.293, 10.36, 8.407], [8.407, 6.592, 6.338], [3.147, 2.494, 6.245], [0.04, 6.774, 13.28], [7.414, 8.181, 11.464], [2.041, 4.934, 6.216], [6.105, 4.55, 8.129], [6.341, 0.931, 7.755], [4.758, 10.022, 9.932], [0.314, 2.493, 8.489], [7.405, 8.448, 8.334], [2.076, 9.496, 10.272], [0.814, 1.424, 7.399], [8.409, 8.034, 5.507], [5.873, 8.886, 7.946], [4.918, 5.282, 10.273], [0.693, 5.272, 7.083], [4.984, 9.341, 13.21], [6.422, 8.297, 17.62], [3.574, 0.929, 6.291], [9.287, 2.164, 8.882], [5.274, 2.698, 9.89], [3.861, 0.274, 7.766], [3.874, 7.765, 11.334], [2.281, 0.068, 5.778], [0.612, 9.387, 9.511], [3.953, 6.893, 12.761], [1.203, 5.959, 12.527], [7.089, 6.601, 11.294], [0.488, 6.425, 9.78], [9.15, 1.423, 10.318], [9.503, 7.964, 13.725], [3.588, 9.34, 10.875], [7.872, 6.982, 7.83], [10.147, 10.115, 5.728], [5.003, 0.852, 5.492], [6.275, 9.024, 12.271], [10.376, 7.945, 9.748], [0.218, 3.897, 7.748], [6.415, 2.493, 11.036], [5.457, 10.332, 14.417], [9.927, 5.966, 6.312], [1.153, 6.205, 8.311], [5.109, 5.757, 12.72], [7.592, 0.254, 5.502], [0.13, 3.921, 18.124], [3.555, 4.084, 8.256], [7.543, 1.382, 10.627], [4.41, 7.993, 13.873], [6.88, 4.003, 11.462], [0.192, 3.738, 10.976], [6.264, 4.364, 6.497], [6.038, 5.408, 11.454], [10.09, 0.064, 10.136], [10.09, 5.086, 10.188], [4.898, 4.13, 9.17], [9.665, 2.539, 11.42], [6.743, 2.852, 6.048], [3.355, 4.049, 6.63], [0.879, 4.356, 12.314], [0.94, 9.397, 7.88], [4.732, 4.597, 5.942], [8.635, 9.6, 6.03], [7.542, 8.694, 9.934], [4.557, 9.608, 23.692], [0.648, 0.783, 21.677], [2.783, 5.478, 19.597], [3.132, 4.403, 21.845], [9.416, 4.557, 19.848], [7.326, 0.862, 25.452], [2.028, 9.606, 23.486], [0.786, 2.609, 25.074], [7.326, 7.864, 25.464], [0.818, 1.931, 16.097], [7.326, 4.357, 25.458], [4.882, 4.362, 25.5], [7.047, 9.658, 21.41], [4.882, 7.856, 25.503], [4.561, 2.611, 23.687], [8.415, 7.906, 21.848], [8.45, 0.867, 21.829], [5.872, 7.962, 21.651], [8.265, 6.231, 19.954], [3.848, 6.493, 16.799], [6.031, 2.609, 25.081], [9.804, 9.608, 23.695], [4.536, 0.965, 20.338], [0.571, 4.262, 21.234], [7.138, 2.63, 21.415], [4.884, 0.861, 25.503], [7.277, 6.117, 23.503], [6.029, 9.608, 25.084], [8.022, 4.187, 18.22], [0.455, 9.529, 19.718], [4.474, 8.052, 20.1], [0.781, 6.109, 25.077], [1.811, 2.569, 21.349], [1.695, 5.972, 21.312], [8.424, 4.356, 21.746], [3.443, 7.859, 23.972], [6.025, 6.11, 25.084], [5.065, 4.304, 18.048], [5.775, 1.909, 12.423], [8.69, 7.86, 23.985], [4.8, 4.489, 15.224], [7.276, 9.61, 23.499], [6.893, 6.184, 21.422], [4.56, 6.111, 23.684], [10.138, 4.363, 25.505], [0.864, 6.31, 16.197], [2.079, 7.862, 25.45], [9.09, 7.642, 17.885], [9.806, 6.112, 23.691], [9.583, 7.907, 20.113], [1.741, 9.558, 21.363], [5.755, 2.568, 19.94], [3.446, 4.36, 23.969], [3.665, 9.484, 16.792], [6.73, 1.615, 17.77], [2.033, 2.611, 23.486], [0.622, 7.783, 21.549], [2.079, 4.356, 25.443], [4.541, 4.279, 20.089], [3.448, 0.859, 23.969], [8.694, 4.361, 23.984], [10.139, 0.86, 25.503], [9.808, 2.613, 23.691], [0.784, 9.606, 25.076], [8.414, 9.621, 19.911], [8.696, 0.86, 23.981], [2.079, 0.857, 25.44], [3.171, 7.83, 21.644], [9.761, 0.72, 20.141], [2.03, 6.115, 23.49], [10.137, 7.857, 25.508], [7.281, 2.615, 23.497], [5.343, 6.246, 19.929], [1.328, 2.51, 17.715], [6.491, 1.308, 14.015], [3.192, 0.852, 21.874], [10.224, 9.343, 14.257], [6.24, 2.44, 15.209], [5.596, 9.73, 19.885], [2.367, 0.978, 17.983], [0.886, 9.483, 16.886], [8.483, 7.464, 14.874], [2.645, 7.884, 18.688], [5.912, 4.388, 21.613], [3.279, 2.618, 19.975], [3.121, 9.911, 19.821], [1.767, 5.91, 17.729], [8.74, 2.358, 16.055], [6.87, 6.12, 16.384], [8.188, 2.454, 17.749], [8.62, 2.5, 19.881], [0.799, 2.078, 19.6], [2.604, 6.194, 13.284], [9.569, 1.02, 18.002], [5.93, 0.892, 21.788], [7.786, 7.811, 16.72], [0.289, 6.208, 19.589], [9.776, 0.276, 15.78], [5.193, 5.358, 16.607], [2.379, 9.575, 17.86], [3.834, 10.087, 12.318], [8.182, 0.929, 13.898], [8.13, 9.65, 16.194]]}, "structure_after_r2SCAN": {"cell_angstrom": [10.5, 10.5, 31.0], "elements": "O O O O Si O O Si Si Si O O Si O O O O Si Si O O O O O Si Si O Si O O O O O Si Si Si O Si Si Si Si O O O O O O Si O O O O O O O O O O Si Si Si O O Si O O Si O O O Si O O O O O Hf O O Hf O O O O Hf O O O O O O O Hf O Hf O Hf O O Hf O O Hf Hf Hf Hf O Hf Hf O O Hf O O Hf O O O O O O Hf Hf O Hf O O O O O Hf Hf Hf O O Hf O Hf O O Hf O O O O Mo Mo O O O O O O O O O O O Pa O O Mo O O O O O Mo O Pa Mo Mo O O O", "tags": "1011010000011000100100010110010101111111100011011001010111101110100100012111122221221221111122111222111211122112121221212111211212122222122112221111111111111111111111111111111", "positions_angstrom": [[1.657, 6.408, 10.954], [8.428, 9.501, 7.639], [1.141, 2.852, 9.862], [3.112, 3.564, 17.232], [6.46, 1.243, 6.162], [8.859, 8.337, 12.251], [7.334, 5.438, 5.879], [0.918, 10.482, 6.676], [5.293, 10.36, 8.407], [8.407, 6.592, 6.338], [3.147, 2.494, 6.245], [0.147, 6.685, 13.156], [7.49, 8.167, 11.436], [2.041, 4.934, 6.216], [6.105, 4.55, 8.129], [6.341, 0.931, 7.755], [4.789, 10.047, 9.938], [0.314, 2.493, 8.489], [7.405, 8.448, 8.334], [2.124, 9.504, 10.282], [0.814, 1.424, 7.399], [8.409, 8.034, 5.507], [5.873, 8.886, 7.946], [4.943, 5.286, 10.274], [0.693, 5.272, 7.083], [5.075, 9.341, 13.218], [6.768, 8.245, 17.399], [3.574, 0.929, 6.291], [9.287, 2.164, 8.882], [5.28, 2.7, 9.902], [3.861, 0.274, 7.766], [3.934, 7.776, 11.326], [2.281, 0.068, 5.778], [0.658, 9.383, 9.524], [4.061, 6.897, 12.742], [1.346, 5.878, 12.467], [7.176, 6.594, 11.207], [0.541, 6.405, 9.796], [9.172, 1.406, 10.311], [9.673, 7.912, 13.603], [3.638, 9.351, 10.89], [7.872, 6.982, 7.83], [10.147, 10.115, 5.728], [5.003, 0.852, 5.492], [6.357, 8.988, 12.271], [10.451, 7.932, 9.8], [0.218, 3.897, 7.748], [6.452, 2.494, 11.026], [5.599, 10.324, 14.405], [9.927, 5.966, 6.312], [1.153, 6.205, 8.311], [5.25, 5.802, 12.703], [7.592, 0.254, 5.502], [0.75, 3.76, 18.144], [3.555, 4.084, 8.256], [7.566, 1.371, 10.596], [4.478, 7.996, 13.866], [6.946, 4.006, 11.397], [0.24, 3.706, 10.974], [6.264, 4.364, 6.497], [6.117, 5.414, 11.407], [10.13, 0.06, 10.13], [10.136, 5.076, 10.225], [4.898, 4.13, 9.17], [9.704, 2.516, 11.417], [6.743, 2.852, 6.048], [3.355, 4.049, 6.63], [1.005, 4.28, 12.284], [0.94, 9.397, 7.88], [4.732, 4.597, 5.942], [8.635, 9.6, 6.03], [7.577, 8.726, 9.92], [4.929, 9.403, 23.586], [0.998, 0.58, 21.59], [3.216, 5.367, 19.544], [3.517, 4.192, 21.747], [9.839, 4.355, 19.751], [7.698, 0.657, 25.346], [2.4, 9.401, 23.38], [1.158, 2.404, 24.968], [7.697, 7.659, 25.357], [1.305, 1.773, 16.196], [7.697, 4.152, 25.352], [5.254, 4.157, 25.394], [7.39, 9.46, 21.306], [5.254, 7.651, 25.397], [4.933, 2.406, 23.581], [8.769, 7.692, 21.744], [8.805, 0.67, 21.722], [6.222, 7.758, 21.549], [8.659, 6.01, 19.852], [4.322, 6.32, 16.864], [6.403, 2.404, 24.974], [10.176, 9.403, 23.589], [4.889, 0.761, 20.182], [0.973, 4.026, 21.116], [7.506, 2.428, 21.308], [5.256, 0.656, 25.397], [7.649, 5.912, 23.397], [6.401, 9.403, 24.978], [8.577, 3.996, 18.057], [0.8, 9.327, 19.638], [4.835, 7.82, 20.016], [1.152, 5.904, 24.97], [2.183, 2.348, 21.254], [2.079, 5.771, 21.222], [8.81, 4.15, 21.641], [3.814, 7.654, 23.866], [6.397, 5.905, 24.978], [5.57, 4.079, 17.974], [5.893, 1.914, 12.441], [9.062, 7.655, 23.879], [5.218, 4.394, 15.154], [7.647, 9.405, 23.393], [7.288, 5.983, 21.316], [4.932, 5.906, 23.578], [10.51, 4.158, 25.399], [1.255, 6.277, 16.165], [2.451, 7.657, 25.344], [9.439, 7.504, 17.829], [10.178, 5.907, 23.585], [9.954, 7.699, 20.026], [2.09, 9.351, 21.264], [6.106, 2.369, 19.852], [3.818, 4.155, 23.862], [4.068, 9.186, 16.655], [7.085, 1.525, 17.657], [2.404, 2.406, 23.38], [0.988, 7.585, 21.472], [2.451, 4.151, 25.337], [4.926, 4.101, 19.987], [3.819, 0.654, 23.863], [9.065, 4.156, 23.877], [10.511, 0.655, 25.397], [10.18, 2.408, 23.585], [1.156, 9.401, 24.97], [8.765, 9.412, 19.83], [9.068, 0.655, 23.874], [2.451, 0.652, 25.334], [3.533, 7.614, 21.55], [10.109, 0.501, 20.038], [2.401, 5.91, 23.384], [10.508, 7.652, 25.401], [7.653, 2.41, 23.391], [5.768, 6.055, 19.808], [1.978, 2.333, 17.732], [6.716, 1.238, 13.967], [3.57, 0.671, 21.74], [10.495, 9.224, 14.122], [6.657, 2.359, 15.193], [5.943, 9.508, 19.771], [3.104, 0.808, 17.874], [1.304, 9.512, 16.757], [8.653, 7.396, 14.747], [2.89, 7.724, 18.549], [6.295, 4.194, 21.504], [3.608, 2.472, 19.819], [3.474, 9.67, 19.724], [2.15, 5.717, 17.656], [9.165, 2.122, 15.911], [7.327, 5.948, 16.402], [8.603, 2.245, 17.631], [9.003, 2.312, 19.773], [1.238, 1.744, 19.466], [2.735, 6.134, 13.225], [9.827, 0.769, 17.909], [6.28, 0.686, 21.651], [8.165, 7.678, 16.628], [0.683, 6.02, 19.521], [10.194, 0.176, 15.67], [5.644, 5.184, 16.579], [2.81, 9.408, 17.73], [3.914, 10.087, 12.334], [8.358, 0.741, 13.775], [8.636, 9.53, 16.125]]}, "run_times": ["melt and quench of 2 cells with the learned potential PET-MAD, 64 runs (175 atoms): 2,319 to 5,600 s each on 4 vCPUs (AMD EPYC, Intel Xeon).", "r²SCAN relaxation, 127 runs (175 atoms): 278 to 2,631 s each on 16 vCPUs (AMD EPYC, Intel Xeon).", "HSE06 single point, 4 runs (175 atoms): 526 to 1,227 s each on 16 vCPUs (AMD EPYC, Intel Xeon)."]}